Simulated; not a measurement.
{"formula": "ScRh6Al5", "space_group": "Cmmm", "property": "orbital make-up of the electronic states", "method": {"name": "r²SCAN, with Löwdin's projections of the states", "program": "our DFT code", "known_error": "In our tests on 61 crystals, our DFT code and VASP agreed within 0.05 eV on a centre and 1 point on a share nine times in ten, but another choice of orbitals often changes a share by 10 to 60% of itself, and typically moves a centre by 0.1 eV, or by 0.3 for an early metal's d and 0.7 for a metal's p."}, "notes": ["Our DFT code projects the states on free atoms' orbitals, made orthogonal by Löwdin's method, and our own script averages over energy, so counts and shares are approximate.", "A shell's centre is the mean energy of the middle 80% of its filled states, over all its element's atoms, and its marks are the means around their 10% and 90% points. Its count includes its share of the bonds, so a formally empty shell has one too.", "Energies are from the Fermi level, and states are counted down to −12 eV, or −17 for Sc 3d and Al 3p. A shell may have gaps between its marks, so its centre is a mean and needn't be a level. Weight in a distant band can pull a mark far out, and the centre too.", "Densities of states are of both spins, and are converged to about 5%, except beside narrow peaks and in dips. Those at the Fermi level are averaged over about 0.1 eV, so beside a steep edge they take in its tail.", "The rest of the states lies in shells that aren't named, such as most elements' outer s, or in no orbital, as between the atoms. Most metals' empty p shells aren't projected on, so their neighbours' counts and shares take in part of that weight.", "The d shell of Sc is wide enough to take in part of the neighbours' states, so its weight in the filled states and at the Fermi level can be too high."], "structure": {"cell": {"a": 4.261, "b": 12.781, "c": 6.047}, "sites": [["Sc", "2a", 0, 0, 0], ["Rh", "4l", 0, 0.5, 0.2594], ["Rh", "8n", 0, 0.1699, 0.2548], ["Al", "2d", 0, 0, 0.5], ["Al", "4i", 0, 0.3321, 0], ["Al", "4j", 0, 0.3344, 0.5]], "relaxed_in": "r²SCAN", "starting_structure": "a calculated one from the Alexandria database"}, "values": {"filled_shells": {"Sc 3d": {"electrons_per_atom": 1.8, "centre_eV": -3.49, "lower_mark_eV": -6.1, "upper_mark_eV": -1.2}, "Rh 4d": {"electrons_per_atom": 8.5, "centre_eV": -3.44, "lower_mark_eV": -5.6, "upper_mark_eV": -1.9}, "Al 3p": {"electrons_per_atom": 2.1, "centre_eV": -4.51, "lower_mark_eV": -7.8, "upper_mark_eV": -1.6}}, "states_at_the_fermi_level_per_eV_per_atom": 0.23, "mean_states_per_eV_per_atom_in_ranges_from_the_fermi_level": {"−1.5 to 0 eV": 0.21, "−0.3 to 0 eV": 0.18, "0 to 0.3 eV": 0.34, "0 to 1.5 eV": 0.44}, "shares_at_the_fermi_level_percent": {"Rh 4d": 59, "Al 3p": 25, "Sc 3d": 7, "the rest": 9}, "states_at_the_fermi_level_per_eV_per_atom_of_its_element": {"Sc 3d": 0.19, "Rh 4d": 0.27, "Al 3p": 0.14}}, "ground_state": {"method": "r²SCAN", "program": "our DFT code", "energy_above_hull_meV_per_atom": 5, "magnetic_order": "none"}, "notes_on_the_results": {"notes": ["Within 1.5 eV of the Fermi level the density of states, per eV and atom and averaged over about 0.1 eV, is highest (0.65) at +0.45 eV. It stays above half of that from +0.12 to +1.43 eV. Within 1.5 eV of the Fermi level it is lowest (0.13) at −0.45 eV."]}, "run_times": {"this_property": ["Our DFT code, r²SCAN single point with density of states (12 atoms, 486 k-points, 2,816-point k-mesh for the density of states): 35 s on 16 vCPUs (AMD EPYC)."]}}